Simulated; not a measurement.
{"formula": "SrAl2Cl8", "space_group": "P2/c", "property": "band gap under pressure", "method": {"name": "r²SCAN+rVV10, from cells of slightly less and more volume with the shape and atoms relaxed, at 0 K", "program": "dft", "known_error": "In our tests of r²SCAN on nine mostly stiff crystals without moments, the gap's dE/d ln V was on average 1.0 eV from the measured one and its dE/dP 7 meV per GPa, though a soft crystal's error per GPa can be many times that."}, "notes": ["Its molecules, chains or layers are only weakly bound to one another, so the modulus, and any slope per GPa, is rough.", "The remaining notes are on the crystal's structure and ground state.", "The gap of a halide in r²SCAN+rVV10 is typically 25 to 35% too narrow, by our tests."], "caution": "Some of these results are doubtful; see the notes after them.", "structure": {"cell": {"a": 6.709, "b": 6.959, "c": 12.832, "beta": 92.23}, "sites": [["Sr", "2e", 0, 0.1703, 0.25], ["Al", "4g", 0.182, 0.2564, 0.9139], ["Cl", "4g", 0.1222, 0.171, 0.6175], ["Cl", "4g", 0.2654, 0.4935, 0.3279], ["Cl", "4g", 0.235, 0.3273, 0.0754], ["Cl", "4g", 0.3521, 0.0107, 0.8676]], "relaxed_in": "r²SCAN+rVV10", "starting_structure": "a calculated one from the Materials Project"}, "values": {"gap_slope_with_pressure_meV_per_GPa": -26.5, "gap_slope_with_log_volume_eV": 0.35, "least_direct_gap_slope_with_log_volume_eV": 0.35, "hydrostatic_bulk_modulus_GPa": 13.2}, "ground_state": {"method": "r²SCAN+rVV10", "program": "dft", "energy_above_hull_meV_per_atom": 0, "band_gap_eV": 5.97, "magnetic_order": "none"}, "notes_on_the_results": {"notes": ["With 2% less and more volume (steps of 0.02 in ln V), and the shape and atoms relaxed, the pressure changes by +0.29 and −0.23 GPa, which is a bulk modulus of 13.2 GPa. Each 1% of volume changes a by 0.77%, b by 0.20% and c by 0.04%, and the angles too.", "The r²SCAN+rVV10 gap changes by −6 meV when squeezed and by +7 meV when stretched, so dE/d ln V is 0.35 eV and dE/dP is −26.5 meV per GPa.", "The gap stays direct, so the least direct gap has nearly the same slope.", "A slope of under 1 eV in the volume is within the method's error, so even its sign is unsure."]}, "run_times": {"this_property": ["r²SCAN+rVV10 relaxation in a fixed cell, 9 runs (22 atoms, 64 k-points): from 7 s (1 step) to 32 s (5 steps) on 16 vCPUs (AMD EPYC), summing to 2.8 min.", "r²SCAN+rVV10 single point with band energies, 3 runs (22 atoms, 18 k-points, bands at 38 k-points): 11 to 15 s each on 16 vCPUs (AMD EPYC), summing to 38 s.", "Together these used 55 vCPU-minutes."]}}